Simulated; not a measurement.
{"series": "Ions by the loss of Cl from AsFₙCl, in the gas", "what_changes": "the number of F ligands, n", "about": "These values are gathered from the members' own records, and the series may have further members that aren't given here. A pair of members is compared in the methods that have both. The methods disagree on it if two put it in opposite orders, each by more than any stated margin, and it's otherwise too close to tell if one is within that margin. Signs are counted likewise. A percentage is null where the mean size is within the margin. Agreement between methods doesn't show that they're right.", "quantities": [{"quantity": "the threshold at 0 K of dissociative attachment, with the electron on what is lost, in eV", "methods_and_checks": ["A threshold is the least energy that an electron has to bring for the parts at rest, with no barrier or resonance calculated, and a negative one means that the step gives out energy. Single points in PySCF, in a triple-zeta basis with diffuse functions (quadruple zeta for CCSD(T)), on ωB97X-D3(BJ) structures, with a shared spin–orbit shift and, unless the value is vertical, zero-point energy. A member may never have been made. Each ion has the lowest form that any start reached. Other isomers weren't searched for, and may lie lower. Thresholds of attachment aren't checked against measurements."], "members": [{"member": "e⁻ + AsCl → As + Cl⁻", "ωB97M-V": -0.41, "PBE0-D3(BJ)": -0.29, "r²SCAN-D4": -0.28, "B2GP-PLYP-D3(BJ)": -0.43, "CCSD(T)": -0.55}, {"member": "e⁻ + AsFCl → AsF + Cl⁻", "ωB97M-V": -0.26, "PBE0-D3(BJ)": -0.17, "r²SCAN-D4": -0.17, "B2GP-PLYP-D3(BJ)": -0.27, "CCSD(T)": -0.31}, {"member": "e⁻ + AsF2Cl → AsF2 + Cl⁻", "ωB97M-V": -0.11, "PBE0-D3(BJ)": -0.05, "r²SCAN-D4": -0.04, "B2GP-PLYP-D3(BJ)": -0.1, "CCSD(T)": -0.06}], "agreement": {"margin": 0.05, "all methods": {"on_each_member's_sign": {"agree": 2, "disagree": 0, "too_close_to_tell": 1}, "on_each_pair's_order": {"agree": 3, "disagree": 0}}, "PBE0-D3(BJ) against ωB97M-V": {"on_each_member's_sign": {"agree": 2, "disagree": 0, "too_close_to_tell": 1}, "on_each_pair's_order": {"agree": 3, "disagree": 0}, "mean_difference": 0.09, "mean_absolute_difference_as_percent_of_the_mean_size": 34.6, "mean_absolute_difference_in_changes_between_members_as_percent_of_their_mean_size": 20.0}, "r²SCAN-D4 against ωB97M-V": {"on_each_member's_sign": {"agree": 2, "disagree": 0, "too_close_to_tell": 1}, "on_each_pair's_order": {"agree": 3, "disagree": 0}, "mean_difference": 0.0967, "mean_absolute_difference_as_percent_of_the_mean_size": 37.2, "mean_absolute_difference_in_changes_between_members_as_percent_of_their_mean_size": 20.0}, "B2GP-PLYP-D3(BJ) against ωB97M-V": {"on_each_member's_sign": {"agree": 3, "disagree": 0}, "on_each_pair's_order": {"agree": 3, "disagree": 0}, "mean_difference": -0.00667, "mean_absolute_difference_as_percent_of_the_mean_size": 5.1, "mean_absolute_difference_in_changes_between_members_as_percent_of_their_mean_size": 10.0}, "CCSD(T) against ωB97M-V": {"on_each_member's_sign": {"agree": 3, "disagree": 0}, "on_each_pair's_order": {"agree": 3, "disagree": 0}, "mean_difference": -0.0467, "mean_absolute_difference_as_percent_of_the_mean_size": 30.8, "mean_absolute_difference_in_changes_between_members_as_percent_of_their_mean_size": 63.3}}}, {"quantity": "the threshold at 0 K of dissociative ionisation, in eV", "methods_and_checks": ["A threshold is the least energy that an electron has to bring for the parts at rest, with no barrier or resonance calculated, and a negative one means that the step gives out energy. Single points in PySCF, in a triple-zeta basis with diffuse functions (quadruple zeta for CCSD(T)), on ωB97X-D3(BJ) structures, with a shared spin–orbit shift and, unless the value is vertical, zero-point energy. A member may never have been made. Each ion has the lowest form that any start reached. Other isomers weren't searched for, and may lie lower. The check that follows covers only the members that are marked as within it. On 16 measured thresholds of dissociative ionisation (of halomethanes, three hydrides and three carbonyls), ωB97M-V is off by a mean of 0.25 eV (2.1%), which passes the limit of 3% that was set beforehand, as do its trends."], "members": [{"member": "e⁻ + AsCl → As⁺ + Cl + 2 e⁻", "note": "One determinant may give only part of the spin–orbit lowering of the free As⁺, so thresholds that produce it may be too high.", "ωB97M-V": 12.79, "PBE0-D3(BJ)": 13.05, "r²SCAN-D4": 13.26, "B2GP-PLYP-D3(BJ)": 12.76, "CCSD(T)": 12.77}, {"member": "e⁻ + AsFCl → AsF⁺ + Cl + 2 e⁻", "ωB97M-V": 12.56, "PBE0-D3(BJ)": 12.75, "r²SCAN-D4": 12.87, "B2GP-PLYP-D3(BJ)": 12.53, "CCSD(T)": 12.53}, {"member": "e⁻ + AsF2Cl → AsF2⁺ + Cl + 2 e⁻", "ωB97M-V": 12.49, "PBE0-D3(BJ)": 12.63, "r²SCAN-D4": 12.68, "B2GP-PLYP-D3(BJ)": 12.46, "CCSD(T)": 12.48}], "agreement": {"margin": 0.05, "all methods": {"on_each_member's_sign": {"agree": 3, "disagree": 0}, "on_each_pair's_order": {"agree": 2, "disagree": 0, "too_close_to_tell": 1}}, "PBE0-D3(BJ) against ωB97M-V": {"on_each_member's_sign": {"agree": 3, "disagree": 0}, "on_each_pair's_order": {"agree": 3, "disagree": 0}, "mean_difference": 0.197, "mean_absolute_difference_as_percent_of_the_mean_size": 1.6, "mean_absolute_difference_in_changes_between_members_as_percent_of_their_mean_size": 40.0}, "r²SCAN-D4 against ωB97M-V": {"on_each_member's_sign": {"agree": 3, "disagree": 0}, "on_each_pair's_order": {"agree": 3, "disagree": 0}, "mean_difference": 0.323, "mean_absolute_difference_as_percent_of_the_mean_size": 2.6, "mean_absolute_difference_in_changes_between_members_as_percent_of_their_mean_size": 93.3}, "B2GP-PLYP-D3(BJ) against ωB97M-V": {"on_each_member's_sign": {"agree": 3, "disagree": 0}, "on_each_pair's_order": {"agree": 3, "disagree": 0}, "mean_difference": -0.03, "mean_absolute_difference_as_percent_of_the_mean_size": 0.2, "mean_absolute_difference_in_changes_between_members_as_percent_of_their_mean_size": 0.0}, "CCSD(T) against ωB97M-V": {"on_each_member's_sign": {"agree": 3, "disagree": 0}, "on_each_pair's_order": {"agree": 2, "disagree": 0, "too_close_to_tell": 1}, "mean_difference": -0.02, "mean_absolute_difference_as_percent_of_the_mean_size": 0.2, "mean_absolute_difference_in_changes_between_members_as_percent_of_their_mean_size": 6.7}}}, {"quantity": "the threshold at 0 K of dissociative attachment, with the electron on what remains, in eV", "methods_and_checks": ["A threshold is the least energy that an electron has to bring for the parts at rest, with no barrier or resonance calculated, and a negative one means that the step gives out energy. Single points in PySCF, in a triple-zeta basis with diffuse functions (quadruple zeta for CCSD(T)), on ωB97X-D3(BJ) structures, with a shared spin–orbit shift and, unless the value is vertical, zero-point energy. A member may never have been made. Each ion has the lowest form that any start reached. Other isomers weren't searched for, and may lie lower. Thresholds of attachment aren't checked against measurements."], "members": [{"member": "e⁻ + AsCl → As⁻ + Cl", "ωB97M-V": 2.38, "PBE0-D3(BJ)": 2.44, "r²SCAN-D4": 2.44, "B2GP-PLYP-D3(BJ)": 2.37, "CCSD(T)": 2.26}, {"member": "e⁻ + AsFCl → AsF⁻ + Cl", "ωB97M-V": 2.3, "PBE0-D3(BJ)": 2.37, "r²SCAN-D4": 2.42, "B2GP-PLYP-D3(BJ)": 2.29, "CCSD(T)": 2.23}, {"member": "e⁻ + AsF2Cl → AsF2⁻ + Cl", "ωB97M-V": 2.32, "PBE0-D3(BJ)": 2.4, "r²SCAN-D4": 2.5, "B2GP-PLYP-D3(BJ)": 2.33, "CCSD(T)": 2.32}], "agreement": {"margin": 0.05, "all methods": {"on_each_member's_sign": {"agree": 3, "disagree": 0}, "on_each_pair's_order": {"agree": 0, "disagree": 1, "too_close_to_tell": 2}}, "PBE0-D3(BJ) against ωB97M-V": {"on_each_member's_sign": {"agree": 3, "disagree": 0}, "on_each_pair's_order": {"agree": 1, "disagree": 0, "too_close_to_tell": 2}, "mean_difference": 0.07, "mean_absolute_difference_as_percent_of_the_mean_size": 3.0, "mean_absolute_difference_in_changes_between_members_as_percent_of_their_mean_size": 25.0}, "r²SCAN-D4 against ωB97M-V": {"on_each_member's_sign": {"agree": 3, "disagree": 0}, "on_each_pair's_order": {"agree": 0, "disagree": 1, "too_close_to_tell": 2}, "mean_difference": 0.12, "mean_absolute_difference_as_percent_of_the_mean_size": 5.1, "mean_absolute_difference_in_changes_between_members_as_percent_of_their_mean_size": 150.0}, "B2GP-PLYP-D3(BJ) against ωB97M-V": {"on_each_member's_sign": {"agree": 3, "disagree": 0}, "on_each_pair's_order": {"agree": 1, "disagree": 0, "too_close_to_tell": 2}, "mean_difference": -0.00333, "mean_absolute_difference_as_percent_of_the_mean_size": 0.4, "mean_absolute_difference_in_changes_between_members_as_percent_of_their_mean_size": 25.0}, "CCSD(T) against ωB97M-V": {"on_each_member's_sign": {"agree": 3, "disagree": 0}, "on_each_pair's_order": {"agree": 0, "disagree": 1, "too_close_to_tell": 2}, "mean_difference": -0.0633, "mean_absolute_difference_as_percent_of_the_mean_size": 2.7, "mean_absolute_difference_in_changes_between_members_as_percent_of_their_mean_size": 150.0}}}]}